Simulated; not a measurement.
{"formula": "CrRh2Zn", "space_group": "P4/mmm", "property": "altermagnetism and spin splitting", "method": {"name": "r²SCAN", "program": "dft", "known_error": "Its classing of a given order agreed with a second analysis for all 137 antiferromagnets in our tests, so it is as sure as the calculated order and structure."}, "notes": ["These values belong to the calculated collinear order, which may well not be the real one, and another order would have others.", "In the calculated order, spins are opposed in half of the Cr–Cr pairs at 3.00 Å and in all at 4.25 Å. The real crystal's pattern can be another.", "The remaining notes are on the crystal's structure and ground state.", "r²SCAN puts the magnetic metals Cr, Fe and Co too low in energy beside many of their compounds, so one that has been made can seem unstable, most of all where that element is among its competing phases.", "r²SCAN can give a metal moments that are too large, or that the real one lacks, and can choose the wrong order."], "caution": "The crystal's structure or ground state is in some doubt; see the notes after the results.", "structure": {"cell": {"a": 3.003, "c": 5.965}, "sites": [["Cr", "1a", 0, 0, 0], ["Rh", "2h", 0.5, 0.5, 0.2475], ["Zn", "1b", 0, 0, 0.5]], "relaxed_in": "r²SCAN", "starting_structure": "a guess, made by putting other elements into a known structure and scaling its cell"}, "values": {"is_altermagnet": false, "largest_spin_moment_within_a_sphere_μB": 2.66}, "ground_state": {"method": "r²SCAN", "program": "dft", "energy_above_hull_meV_per_atom": 12, "magnetic_order": "antiferromagnetic"}, "notes_on_the_results": {"notes": ["It isn't an altermagnet, since a translation takes one spin's atoms to the other's, which makes the two spins' bands the same at every k-point. None of the orders that were searched is one.", "The remaining notes are on the crystal's structure and ground state.", "The crystal's relaxation moved far from the starting structure.", "The crystal lies 12 meV per atom above another structure of this formula, one built by analogy in space group Fm-3m.", "In its magnetic order, a distortion strains the crystal by up to 1.7%, which is averaged out in the structure that is given."]}}